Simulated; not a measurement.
{"formula": "Ti2TeS2", "space_group": "P2_1/m", "property": "orbital make-up of the electronic states", "method": {"name": "r²SCAN, with Löwdin's projections of the states", "program": "our DFT code", "known_error": "In our tests on 61 crystals, our DFT code and VASP agreed within 0.05 eV on a centre and 1 point on a share nine times in ten, but another choice of orbitals often changes a share by 10 to 60% of itself, and typically moves a centre by 0.1 eV, or by 0.3 for an early metal's d and 0.7 for a metal's p."}, "notes": ["Our DFT code projects the states on free atoms' orbitals, made orthogonal by Löwdin's method, and our own script averages over energy, so counts and shares are approximate.", "A shell's centre is the mean energy of the middle 80% of its filled states, over all its element's atoms, and its marks are the means around their 10% and 90% points. Its count includes its share of the bonds, so a formally empty shell has one too.", "Energies are from the Fermi level, and states are counted down to −17 eV. A shell may have gaps between its marks, so its centre is a mean and needn't be a level. Weight in a distant band can pull a mark far out, and the centre too.", "Densities of states are of both spins, and are converged to about 5%, except beside narrow peaks and in dips. Those at the Fermi level are averaged over about 0.1 eV, so beside a steep edge they take in its tail.", "The rest of the states lies in shells that aren't named, such as most elements' outer s, or in no orbital, as between the atoms. Most metals' empty p shells aren't projected on, so their neighbours' counts and shares take in part of that weight.", "These states are calculated without spin–orbit coupling, which would split Te 5p.", "The remaining notes are on the crystal's structure and ground state.", "Without a U, r²SCAN can turn an insulating sulfide or selenide with moments into a metal, as r²SCAN did GaV₄S₈ in our tests, though most such metals had no gap in HSE06 either.", "r²SCAN can give a metal moments that are too large, or that the real one lacks, and can choose the wrong order."], "caution": "The crystal's structure or ground state is in some doubt; see the notes after the results.", "structure": {"cell": {"a": 6.581, "b": 3.672, "c": 9.475, "beta": 108.64}, "sites": [["Ti", "2e", 0.1302, 0.25, 0.1382], ["Ti", "2e", 0.3159, 0.25, 0.5093], ["Te", "2e", -0.0044, 0.25, 0.6681], ["S", "2e", 0.5015, 0.25, 0.3303], ["S", "2e", 0.7624, 0.25, 0.9806]], "relaxed_in": "r²SCAN", "starting_structure": "a calculated one from the Open Quantum Materials Database"}, "values": {"filled_shells": {"Ti 3d": {"electrons_per_atom": 2.8, "centre_eV": -2.71, "lower_mark_eV": -6.9, "upper_mark_eV": -0.3}, "Te 5s": {"electrons_per_atom": 1.8, "centre_eV": -11.71, "lower_mark_eV": -12.4, "upper_mark_eV": -9.7}, "Te 5p": {"electrons_per_atom": 4.5, "centre_eV": -3.28, "lower_mark_eV": -5.5, "upper_mark_eV": -1.6}, "S 3p": {"electrons_per_atom": 4.6, "centre_eV": -4.04, "lower_mark_eV": -5.5, "upper_mark_eV": -2.5}}, "states_at_the_fermi_level_per_eV_per_atom": 0.39, "mean_states_per_eV_per_atom_in_ranges_from_the_fermi_level": {"−1.5 to 0 eV": 0.34, "−0.3 to 0 eV": 0.4, "0 to 0.3 eV": 0.42, "0 to 1.5 eV": 0.92}, "shares_at_the_fermi_level_percent": {"Ti 3d": 84, "S 3p": 7, "Te 5p": 5, "the rest": 4}, "states_at_the_fermi_level_per_eV_per_atom_of_its_element": {"Ti 3d": 0.81, "Te 5s": 0.003, "Te 5p": 0.11, "S 3p": 0.066}}, "ground_state": {"method": "r²SCAN", "program": "our DFT code", "energy_above_hull_meV_per_atom": 53, "magnetic_order": "ferrimagnetic", "kind_of_order_is_decided_in_this_method": false}, "notes_on_the_results": {"notes": ["Within 1.5 eV of the Fermi level the density of states, per eV and atom and averaged over about 0.1 eV, is highest (1.52) at +0.95 eV. Within 1.5 eV of the Fermi level it is lowest (0.13) at −1.15 eV.", "The remaining notes are on the crystal's structure and ground state.", "The magnetic order is undecided, since the lowest states are too close to rank with confidence."]}, "run_times": {"this_property": ["Our DFT code, r²SCAN single point with density of states (10 atoms, 240 k-points, 1,584-point k-mesh for the density of states, spin-polarised): 81 s on 16 vCPUs (AMD EPYC)."]}}